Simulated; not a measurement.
{"formula": "FrCuAu2S2", "space_group": "C2/m", "property": "spin–orbit splittings at the band edges", "method": {"name": "r²SCAN with spin–orbit coupling", "program": "dft", "known_error": "In our tests on 11 semiconductors with no atom heavier than tellurium, r²SCAN's split-off energies were typically 5% under the measured ones (in Carrier and Wei, arXiv:cond-mat/0403409), while its gaps are usually too narrow, and its spin splittings have had only one test against measurement (Sakano et al., arXiv:1205.3005)."}, "notes": ["The bands, and so the gap, were made self-consistent with spin–orbit coupling, with no atom moved.", "The crystal has an inversion, which with time reversal keeps every level twofold, so no band's spins are split.", "Coordinates of k are in the reciprocal axes of the conventional cell.", "The remaining notes are on the crystal's structure and ground state.", "Nearly all the compounds of Fr from which the hull is built are copies of like elements' compounds, so a missing competing phase is likelier than usual.", "r²SCAN+rVV10 puts Cu's and Ag's filled d levels too high, so such a compound's gap is typically 0.6 to 1.1 eV too narrow, and can close."], "structure": {"cell": {"a": 9.546, "b": 6.3, "c": 5.6, "beta": 92.25}, "sites": [["Fr", "2a", 0, 0, 0], ["Cu", "2d", 0, 0.5, 0.5], ["Au", "4f", 0.25, 0.25, 0.5], ["S", "4i", 0.3446, 0, 0.7686]], "relaxed_in": "r²SCAN+rVV10", "starting_structure": "a guess, made by putting other elements into another crystal's structure, with its cell estimated from like compounds, by learned potentials and a fit to DFT's volumes"}, "values": {"r²SCAN_gap_without_the_coupling_eV": 1.5, "r²SCAN_gap_with_the_coupling_eV": 1.41, "valence_top_at": "zone-boundary point k = (0, 0, 0.5)", "conduction_bottom_at": "zone-boundary point k = (1, 0, 0)", "valence_spin_splitting_meV": 0, "valence_spin_splitting_coefficient_α_eV_Å": 0, "conduction_spin_splitting_meV": 0, "conduction_spin_splitting_coefficient_α_eV_Å": 0}, "ground_state": {"method": "r²SCAN+rVV10", "program": "dft", "energy_above_hull_meV_per_atom": 8, "magnetic_order": "none"}, "notes_on_the_results": {"notes": ["Without the coupling, neither edge is a threefold level that lies clear of the other bands, so no split-off energy is given."]}, "run_times": {"this_property": ["r²SCAN single point, 2 runs (6 atoms): 17 s (60 k-points) and 23 s (240 k-points) on 4 vCPUs (Intel Xeon).", "r²SCAN single point with band energies, 2 runs (6 atoms, 60 k-points): 19 s (bands at 20 k-points) and 20 s (bands at 122 k-points) on 4 vCPUs (Intel Xeon).", "r²SCAN+SOC single point with band energies (6 atoms, 60 k-points, with a search for the band edges over many further k-points): 59 s on 16 vCPUs (Intel Xeon).", "Together these used 21 vCPU-minutes."]}}